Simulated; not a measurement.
{"step": "Mo(NH2)F3* + H* → Mo(NH2)F2* + HF*", "face": "β-Mo₂N(001)", "about": "Part of a network of reactions for the thermal atomic layer deposition of Mo2N on itself. The slab was cut from the crystal at rev-vdW-DF2's lattice (a = 4.244, c = 7.987 Å), and is 10.3 Å thick, with its lowest 67% of atoms held and Mo and N outermost. In rev-vdW-DF2 it had the lowest surface energy of 12 endings with the film's own formula, of 8 low-index faces that aren't polar, each in its smallest cell. In rev-vdW-DF2's tests of this slab with Cl, CO and an adatom, a finer k-mesh than the energies' moved an energy of adsorption by up to 0.03 eV (1.3%), a wider cell (where the site was the same) by 0.01 eV (0.4%), and more held layers by 0.01 eV (0.6%), where the percentages are of those energies' mean size. In rev-vdW-DF2 3.5% of the bulk crystal's phonon modes are imaginary, down to 125i cm⁻¹, so it may distort, though this slab didn't. By that functional's static energies this ending would take up more N wherever the film is stable, so a lone fragment here binds to a face that would probably be partly covered. Vibrations are taken on a rigid slab, so by the reduced mass the stretch of a bond to one of its N, other than H's, can be a quarter or more too low. The film is taken to be this form of the crystal, though it may grow in another, or be amorphous.", "method": "Plane-wave PAW DFT in our DFT code. rev-vdW-DF2 made the structures and vibrations, from starts that learned potentials proposed, and r²SCAN+rVV10, optB88-vdW and RPBE are single points on those structures. optB88-vdW is close kin to rev-vdW-DF2, so their agreement shows little, and RPBE has no dispersion, so it binds large fragments too weakly. A star marks what is adsorbed. Each fragment is alone in its cell on a clean face, where a film that grows is crowded and rough. Energies are electronic, with no zero-point energy unless they say so. The slab is Mo72N36, with its lowest 72 atoms held, in a cell of 1.08 nm² by 27.5 Å, with a dipole correction. Its k-mesh is 2×2 shifted for structures and 3×3 shifted for energies, which are extrapolated from a Gaussian smearing of 0.2 eV. Each energy had a search for lower electronic states. rev-vdW-DF2's also tested for a magnet, and the other methods have spin only where it found one. Wavenumbers are with the slab held still, so by the reduced mass the stretch of a bond to one of its atoms is too low, by up to about half where that atom is much the lighter. Reactants and products are each at their lowest found, and apart, from runs that aren't among those timed here. Atoms count as bonded within 1.22 times the sum of their covalent radii plus 0.1 Å, and hollows of different stacking aren't told apart.", "search": "The learned potential PET-MAD began 18 scans and 40 guesses with the bonds half made, and refined the lowest, which it also tried at 24 other places. Another learned potential climbed from 32 copies of the lowest tops. DFT tried 3 of the lowest paths, and a lower one may exist. Moves between sites and conformers are taken to be faster than the step. One calculator jumped between all these structures, which is the likely cause of any warning on its trajectory's energy.", "known_errors": ["Against 15 barriers of small molecules on Ru, Rh, Ir and NiAl, derived from measurements (three are those of functionals that match molecular beams, one of them RPBE), the mean absolute error was 0.41 eV (46% of the mean size) in rev-vdW-DF2, 0.50 (55%) in r²SCAN+rVV10, 0.35 (39%) in optB88-vdW and 0.16 (18%) in RPBE. On average rev-vdW-DF2 put the 7 from the gas 0.56 eV (77%) too low, the 5 splittings on the surface 0.29 eV (31%) too low and the 3 recombinations 0.28 eV (22%) too high. In rev-vdW-DF2, 29 differences between them of over 0.2 eV (0.87 on average) were 58% off, and 86% had the right sign. So rev-vdW-DF2 missed our pass mark (0.2 eV and 25%, with differences under 50% off and 85% right in sign). RPBE met it. Trends between faces are barely tested. No measured case had a halogen, a precursor or a large ligand, or was on Mo or a silicide.", "In all 26 whole reactions that were checked against tabulated enthalpies (of metal halides, carbonyls and RuO₄), all four methods put the way from the gaseous precursor to the film too far uphill, by a mean 1.6 to 1.9 eV a molecule (47% to 57% of the mean size). Their spread doesn't show this error, and how it's shared among the steps is unknown.", "A random 162 steps were searched again on PET-MAD alone, about three times as hard and from another seed. In rev-vdW-DF2 its top was over 0.1 eV lower (about 14% of a typical barrier) in 24, and that much higher in 11. Only 10 of the lower ones were converged saddles that lead to the products, and those were at most 0.5 eV lower.", "As a test of the program alone, VASP made r²SCAN+rVV10 single points on the same structures for 1099 steps of smaller fragments without spin. Its barriers differed from our DFT code's by a mean 0.004 eV (0.6% of their mean size), and by at most 0.03."], "outcome": "The top is a saddle that was converged on DFT's forces, with a negative curvature along its mode. DFT relaxations from its two sides gave the structures before and after it. Those could stop at 0.05 eV/Å, so either may be a shelf and no true minimum.", "top_above_the_reactants_eV": {"rev-vdW-DF2": 2.02, "r²SCAN+rVV10": 2.42, "optB88-vdW": 1.99, "RPBE": 1.69, "range": "0.73 eV, 36% of their mean size (0.43 eV without RPBE)"}, "reaction_energy_eV": {"rev-vdW-DF2": 1.79, "r²SCAN+rVV10": 2.17, "optB88-vdW": 1.86, "RPBE": 1.57, "range": "0.60 eV, 32% of their mean size (0.38 eV without RPBE)", "signs": "agree"}, "rates": {"about": "By transition-state theory, at kT/h over the highest in free energy of the top and the two sides, with no tunnelling, diffusion or count of equivalent paths. Where two fragments meet, a constant is per site, and is to be multiplied by both coverages. The adsorbate's atoms vibrate harmonically on a rigid slab, with imaginary modes and those under 50 cm⁻¹ raised to that, which understates the entropy of what is loosely bound.", "°C": [200, 300, 400], "forward": {"rev-vdW-DF2_zero_point_change_to_the_top_eV": 0.07, "rev-vdW-DF2_prefactor_over_the_top_at_300_°C_per_s": "4.1e+13", "log10_rate_constant_per_s": {"rev-vdW-DF2": [-8.7, -4.7, -2.0], "r²SCAN+rVV10": [-12.9, -8.3, -5.0], "optB88-vdW": [-8.4, -4.5, -1.8], "RPBE": [-5.2, -1.8, 0.5], "range": [7.7, 6.5, 5.5], "range_without_RPBE": [4.5, 3.8, 3.2]}}, "backward": {"rev-vdW-DF2_zero_point_change_to_the_top_eV": 0.0, "rev-vdW-DF2_prefactor_over_the_top_at_300_°C_per_s": "1.9e+12", "log10_rate_constant_per_s": {"rev-vdW-DF2": [9.9, 10.3, 10.6], "r²SCAN+rVV10": [9.6, 10.1, 10.4], "optB88-vdW": [10.9, 11.2, 11.3], "RPBE": [11.0, 11.2, 11.4], "range": [1.4, 1.1, 1.0], "range_without_RPBE": [1.3, 1.1, 0.9]}}}, "in_rev-vdW-DF2": {"apart": {"Mo(NH2)F3*": "Mo to 4 Mo; F to 1 Mo (×3); N to 1 Mo", "H*": "H to 4 Mo", "Mo(NH2)F2*": "Mo to 4 Mo; F to 1 Mo; N to 1 Mo", "HF*": "F to 1 Mo"}, "along_the_path": {"before": {"eV_against_the_top_on_the_structures_mesh": -1.78, "parting_Mo1–F2_Å": 1.92, "forming_F2–H8_Å": 2.52, "bonded": "Mo to 4 Mo; F to 1 Mo (×2); N to 1 Mo; H to 1 Mo"}, "top": {"eV_against_the_top_on_the_structures_mesh": 0.0, "parting_Mo1–F2_Å": 3.11, "forming_F2–H8_Å": 0.98, "bonded": "Mo to 4 Mo; F to 1 Mo (×2); N to 1 Mo"}, "after": {"eV_against_the_top_on_the_structures_mesh": -0.23, "parting_Mo1–F2_Å": 3.83, "forming_F2–H8_Å": 1.02, "bonded": "Mo to 4 Mo; F to 1 Mo (×3); N to 1 Mo"}}, "at_the_top": {"bonds_to_the_slab_Å": {"Mo1–Mo(s)": [2.38, 2.77, 2.77, 2.95], "F3–Mo(s)": [2.12], "F4–Mo(s)": [2.06], "N5–Mo(s)": [2.14]}, "own_bonds_Å": {"Mo1–F3": 2.04, "Mo1–F4": 2.28, "Mo1–N5": 2.08, "N5–H6": 1.03, "N5–H7": 1.03, "F2–H8": 0.98}, "bader_charge_e": -1.03, "bader_charges_e": {"Mo1": 0.96, "F2": -0.74, "F3": -0.69, "F4": -0.7, "N5": -1.18, "H6": 0.37, "H7": 0.38, "H8": 0.56}, "work_function_eV": {"clean": 4.15, "with_it": 4.56}, "d_band_centre_of_the_bonded_atoms_when_clean_eV": -0.3, "largest_move_of_a_slab_atom_Å": 0.26, "wavenumbers_cm-1": "47i 57 110 122 131 175 194 203 208 225 307 395 398 472 521 547 575 655 731 737 1487 2892 3328 3411", "structure_Å": "Mo1 0.00 0.00 1.55; F2 1.10 2.45 3.13; F3 1.29 -1.54 1.87; F4 -1.65 -1.56 1.84; N5 -1.57 1.31 1.92; H6 -2.35 0.89 2.43; H7 -1.32 2.21 2.37; H8 1.20 2.03 2.25; Mo(s) -1.71 -1.64 -0.22; Mo(s) 1.17 1.22 -0.12; Mo(s) -1.71 1.28 -0.21; Mo(s) 1.24 -1.71 -0.24"}}, "doubts": ["Some of these results are doubtful; see the notes after them."], "notes_on_the_results": {"doubts": ["Mo(NH2)F3* has a moment in r²SCAN+rVV10 that differs from rev-vdW-DF2's by over 2 μB, so that energy may include the slab's own magnetism."]}, "run_times": ["a search for a fragment's poses with the learned potential PET-MAD (115 atoms): 1,162 s on 16 vCPUs (Intel Xeon).", "a search for a step's saddles with the learned potential PET-MAD (116 atoms): 2,179 s on 16 vCPUs (AMD EPYC).", "rev-vdW-DF2 search for a saddle and its ends in our DFT code, with the learned potential PET-MAD choosing the steps (116 atoms): 5,138 s on 16 vCPUs (AMD EPYC).", "rev-vdW-DF2 relaxation of a slab in our DFT code (108 atoms): 56 s on 16 vCPUs (AMD EPYC).", "rev-vdW-DF2 single point on a slab in our DFT code, with a search for lower electronic states, 2 runs (108 atoms): 31 to 1,487 s each on 16 vCPUs (AMD EPYC, Intel Xeon).", "r²SCAN+rVV10 single point on a slab in our DFT code, with a search for lower electronic states, 2 runs (108 to 116 atoms): 227 to 385 s each on 16 vCPUs (AMD EPYC, Intel Xeon).", "optB88-vdW single point on a slab in our DFT code, with a search for lower electronic states, 2 runs (108 to 116 atoms): 88 to 95 s each on 16 vCPUs (AMD EPYC, Intel Xeon).", "RPBE single point on a slab in our DFT code, with a search for lower electronic states, 2 runs (108 to 116 atoms): 98 to 122 s each on 16 vCPUs (Intel Xeon).", "searches for saddles and their ends with a learned potential, and not DFT (116 atoms): 39 s on one shared H100.", "rev-vdW-DF2 single point on a slab in our DFT code, with a search for lower electronic states (116 atoms): 553 s on 32 vCPUs (AMD EPYC).", "rev-vdW-DF2 force constants of an adsorbate by finite differences in our DFT code, 2 runs (116 atoms): 1,094 to 3,174 s each on 16 vCPUs (AMD EPYC, Intel Xeon)."]}